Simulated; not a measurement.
{"formula": "SrZnBiF", "space_group": "P4/nmm", "property": "band gap", "method": {"name": "HSE06, without phonons or spin–orbit coupling, but for the values that name the coupling", "program": "dft", "known_error": "In our tests on 56 compounds of Tl, Pb or Bi, HSE06 without spin–orbit coupling missed the measured gap by 0.5 eV on average, and was usually too wide."}, "notes": ["The change that spin–orbit coupling makes to the gap is from HSE06 made self-consistent with it.", "In our tests on 16 gaps under 4 eV, HSE06 with the coupling was 0.2 eV narrower than measured on average, and it can be 1 eV narrower in an ionic crystal."], "caution": "Some of these results are doubtful; see the notes after them.", "values": {"band_gap_eV": 0.46, "gap_type": "direct", "valence_top_at": "Γ", "conduction_bottom_at": "Γ", "least_direct_gap_eV": 0.46, "band_gap_with_spin_orbit_eV": 0.0}, "structure": {"origin_choice": 2, "cell": {"a": 4.367, "c": 9.564}, "sites": [["Sr", "2c", 0.25, 0.25, 0.3663], ["Zn", "2a", 0.75, 0.25, 0], ["Bi", "2c", 0.25, 0.25, 0.8165], ["F", "2b", 0.75, 0.25, 0.5]], "relaxed_in": "r²SCAN", "starting_structure": "a calculated one from the Alexandria database"}, "ground_state": {"method": "r²SCAN", "program": "dft", "energy_above_hull_meV_per_atom": 14, "band_gap_eV": 0.1, "band_gap_with_spin_orbit_eV": 0.0, "magnetic_order": "none"}, "notes_on_the_results": {"notes": ["With the coupling, any gap is under 0.05 eV."]}, "run_times": {"this_property": ["HSE06 single point (8 atoms, 72 k-points): 16 s on 16 vCPUs (AMD EPYC).", "HSE06 single point with band energies, 5 runs (8 atoms, 72 k-points): from 16 s (bands at 6 k-points) to 27 s (bands at 4 k-points) on 16 vCPUs (AMD EPYC), summing to 1.9 min.", "HSE06+SOC single point with band energies, 6 runs (8 atoms, 72 k-points): from 2.4 min (bands at 3 k-points) to 3.6 min (bands at 6 k-points) on 16 vCPUs (AMD EPYC), summing to 17 min.", "Together these used 5.1 vCPU-hours."]}}